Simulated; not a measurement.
{"formula": "LaZn12", "space_group": "I4/mmm", "property": "electric field gradients and quadrupole couplings", "method": {"name": "r²SCAN", "program": "dft", "known_error": "In our tests on 74 crystals, 83 quadrupole couplings of various elements lay typically 10% from the measured ones, and within 25% four times in five, though small ones can be far off."}, "notes": ["The gradients are for atoms at rest. Vzz is the tensor's principal value of largest size. A coupling is the size of eQVzz/h, for the isotope's tabulated quadrupole moment Q (Stone, IAEA, INDC(NDS)-0833, 2021). A site's number counts its element's sites in the structure's order."], "caution": "Some of these results are doubtful; see the notes after them.", "values": {"sites": {"La": {"Vzz_1e21_V_per_m2": 3.25, "asymmetry": 0.0, "Vzz_axis": "along c", "isotope": "139La", "quadrupole_coupling_size_MHz": 16.2, "highest_NQR_line_MHz": 3.47}, "Zn1": {"Vzz_1e21_V_per_m2": -1.53, "asymmetry": 0.97, "isotope": "67Zn", "quadrupole_coupling_size_MHz": 4.51, "highest_NQR_line_MHz": 1.2}, "Zn2": {"Vzz_1e21_V_per_m2": -3.68, "asymmetry": 0.67, "isotope": "67Zn", "quadrupole_coupling_size_MHz": 10.9, "highest_NQR_line_MHz": 3.04}, "Zn3": {"Vzz_1e21_V_per_m2": 1.59, "asymmetry": 0.44, "isotope": "67Zn", "quadrupole_coupling_size_MHz": 4.69, "highest_NQR_line_MHz": 1.36}}}, "structure": {"cell": {"a": 8.912, "c": 5.147}, "sites": [["La", "2a", 0, 0, 0], ["Zn", "8f", 0.25, 0.25, 0.25], ["Zn", "8i", 0.3571, 0, 0], ["Zn", "8j", 0.2736, 0.5, 0]], "relaxed_in": "r²SCAN", "starting_structure": "a calculated one from the Alexandria database"}, "ground_state": {"method": "r²SCAN", "program": "dft", "energy_above_hull_meV_per_atom": 41, "magnetic_order": "none"}, "notes_on_the_results": {"notes": ["At La, a coarser mesh of k-points changes the gradient by 9%.", "At Zn1, Zn2 and Zn3, a coarser mesh of k-points may change the gradient by up to a quarter, or by 0.04 × 10²¹ V/m² where it is small.", "Where the asymmetry is near 1, Vzz's sign and axis say little."]}, "run_times": {"this_property": ["r²SCAN single point with electric field gradients (13 atoms, 1,029 k-points): 20 s on 16 vCPUs (Intel Xeon).", "r²SCAN single point with electric field gradients (13 atoms, 500 k-points): 46 s on 4 vCPUs (Intel Xeon).", "Together these used 8.4 vCPU-minutes."]}}